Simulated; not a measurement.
{"series": "the passivants of one O vacancy (at O71, a vacancy of O) in a stack of amorphous ZrO₂ on amorphous SiO₂, by the passivant", "what_changes": "the passivant", "about": "These values are gathered from the members' own records, and the series may have further members that aren't given here. A pair of members is compared in the methods that have both. The methods disagree on it if two put it in opposite orders, each by more than any stated margin, and it's otherwise too close to tell if one is within that margin. Signs are counted likewise. A percentage is null where the mean size is within the margin. Agreement between methods doesn't show that they're right.", "quantities": [{"quantity": "the binding energy against the free atoms or radicals, in eV, with the Fermi level at mid-gap in amorphous ZrO₂", "methods_and_checks": ["Plane-wave PAW DFT, with waves that fade out about a cutoff of 510 eV and end at 561, the one k-point (¼, ¼, ¼) and 0.01 eV of Gaussian smearing. The meta-GGA r²SCAN and the screened hybrid HSE06 each relaxed all the atoms, at a fixed lattice. The learned potential PET-MAD proposed the forms. Each defect is in its lowest held charge, and a group such as OH is whole unless a note says otherwise. A layer's band edges are calculated apart, in the same functional on a k-mesh, and lined up by the potential at its inner atoms. They are the bulk material's, and lack a thin layer's confinement, though a monolayer's are those of the lone sheet. A crystal's have r²SCAN's shift from spin–orbit coupling, which nothing else has, and a glass's lie in the tails of its bands. Against 10 measured activation energies of H₂'s reaction with dangling bonds and of the H's loss, with zero-point terms, HSE06 was 0.35 eV off on average (16% of their size). That missed our marks, but beat predicting no change between like cases. The others' mean misses were: HISS 0.36 eV (17%), r²SCAN 0.39 eV (18%). At the Si and Ge of a channel, its barriers counted from H₂ in the gas were on average 0.33 eV too low (21%), and its energies to free an H atom 0.48 eV too high (18%). Some of the measured barriers count from H₂ dissolved in the oxide, which could move that first error by 0.1 eV (6%) either way. Those are all in Si, SiGe, SiC or SiO₂, and no other material's, passivant's or step's energy was checked. r²SCAN's anharmonic X–H stretches were on average 2.6% from 12 measured ones, some of them on free surfaces. That failed our check, as it did no better between like cases than predicting no change. Against 10 measured levels of dangling bonds at Si and SiC under SiO₂, HSE06 was 0.58 eV off on average (28% of the gap). That failed our check, as it did no better between like cases than predicting no change. On Si its +1/0 levels were on average 0.31 eV too low (28%), and its 0/−1 levels 0.13 eV too high (12%). On SiC those of a C adatom over a second-layer C, which may not be the measured centre, were 2.01 eV too high (62%). Against 46 measured levels of main-group defects in bulk crystals, placed in the middle of such stacks' channels, HSE06 gave a value for 43, and was 0.13 eV off on average (7% of the gap). That missed our marks, but beat predicting no change between like cases. Against 24 measured levels of transition metals placed likewise, HSE06 was 0.18 eV off on average (13% of the gap). That passed our check. Against 9 measured levels in insulators, which are less surely assigned, HSE06 gave a value for 7, and was 0.54 eV off on average (8% of the insulator's calculated gap), mostly too low. That missed our marks, but beat predicting no change between like cases. Against 36 measured valence offsets at insulators, HSE06 was 0.73 eV off on average (36% of their size), mostly too low. That missed our marks, but beat predicting no change between like cases. HSE06's isotropic hyperfine couplings were a median of 22% from 9 measured ones. That missed our marks, but beat predicting no change between like cases."], "members": [{"member": "2 F", "note": "At mid-gap HSE06 has the charge +2 when bare, and 0 with the passivant. ", "HSE06": 9.27, "HISS": 9.31, "r²SCAN": 10.38}, {"member": "2 H", "note": "At mid-gap HSE06 has the charge +2 when bare, and +4 with the passivant. In HSE06's charge +4 the passivant has left the vacancy's neighbours, and bonds only to O177 and O91. That charge's energies and levels are those of the open vacancy with the passivant beside it. In HSE06's charge +3 the passivant has left the vacancy's neighbours, and bonds only to O91. The vacancy has itself moved or spread, so that charge's energies and levels include a rearrangement. With the passivant: In HSE06's charge +3 every held start rebonded, so that the defect left the site at which it was made, or spread into the glass. A level to a charge that stayed includes that rearrangement, which needn't be undone when the carrier returns. With the passivant: In r²SCAN charge +4 lies 0.43 eV lower, by its relaxation alone, once the defect has moved to a site nearby, which isn't counted here. With the passivant: In HSE06 the far atoms' potential fits the model of charge +4 poorly, so its correction is less sure.", "HSE06": 5.16, "HISS": 5.41, "r²SCAN": 4.99}, {"member": "F", "note": "At mid-gap HSE06 has the charge +2 when bare, and +1 with the passivant. ", "HSE06": 5.3, "HISS": 5.41, "r²SCAN": 5.81}, {"member": "H", "note": "At mid-gap HSE06 has the charge +2 when bare, and +3 with the passivant. In HSE06's charge +3 the passivant has left the vacancy's neighbours, and bonds only to O100. The vacancy has itself moved or spread, so that charge's energies and levels include a rearrangement. In HSE06's charge +2 the passivant has left the vacancy's neighbours, and bonds only to O100. The vacancy has itself moved or spread, so that charge's energies and levels include a rearrangement. With the passivant: In HSE06 these atoms have left their sites in the clean stack, by up to 2.5 Å: in charge +3 and +2, O91 and Si131; in charge −1, H226. The energies and levels of such a charge include that rearrangement. With the passivant: In charge 0 the atoms ended in different forms in HSE06 and r²SCAN, so part of their difference is one of structure.", "HSE06": 2.81, "HISS": 3.08, "r²SCAN": 2.79}, {"member": "N", "note": "At mid-gap HSE06 has the charge +2 when bare, and −1 with the passivant. In HSE06's charge +5 the passivant has left the vacancy's neighbours, and bonds only to O207 and O164. That charge's energies and levels are those of the open vacancy with the passivant beside it. In HSE06's charge +3 and +2 the passivated vacancy has moved or spread, by the test that the bare one has. Such a charge's energies and levels include that rearrangement. With the passivant: In HSE06 these atoms have left their sites in the clean stack, by up to 4.2 Å: in charge +5, O207 and O209; in charge +4 and +3, N226, O207 and O209; in charge +2, N226 and O209. The energies and levels of such a charge include that rearrangement. With the passivant: In HSE06's charge +5 and +4 the stack has rebonded well beyond the defect, and an atom over 5 Å away has moved by over 1 Å. Its energy and levels include that rearrangement. With the passivant: In HSE06 the far atoms' potential fits the model of charge +5 poorly, so its correction is less sure.", "HSE06": 4.14, "HISS": 3.66, "r²SCAN": 4.99}], "agreement": {"margin": 0.05, "all methods": {"on_each_member's_sign": {"agree": 5, "disagree": 0}, "on_each_pair's_order": {"agree": 8, "disagree": 0, "too_close_to_tell": 2}}, "HISS against HSE06": {"on_each_member's_sign": {"agree": 5, "disagree": 0}, "on_each_pair's_order": {"agree": 9, "disagree": 0, "too_close_to_tell": 1}, "mean_difference": 0.038, "mean_absolute_difference_as_percent_of_the_mean_size": 4.3, "mean_absolute_difference_in_changes_between_members_as_percent_of_their_mean_size": 12.1}, "r²SCAN against HSE06": {"on_each_member's_sign": {"agree": 5, "disagree": 0}, "on_each_pair's_order": {"agree": 9, "disagree": 0, "too_close_to_tell": 1}, "mean_difference": 0.456, "mean_absolute_difference_as_percent_of_the_mean_size": 10.0, "mean_absolute_difference_in_changes_between_members_as_percent_of_their_mean_size": 24.4}}}, {"quantity": "the energy that passivation takes up, in eV, with atoms exchanged with their elements and the Fermi level at mid-gap in amorphous ZrO₂"}, {"quantity": "the level +4/+3 with the passivant, in eV over the valence edge of amorphous ZrO₂", "methods_and_checks": ["Plane-wave PAW DFT, with waves that fade out about a cutoff of 510 eV and end at 561, the one k-point (¼, ¼, ¼) and 0.01 eV of Gaussian smearing. The meta-GGA r²SCAN and the screened hybrid HSE06 each relaxed all the atoms, at a fixed lattice. The learned potential PET-MAD proposed the forms. Each defect is in its lowest held charge, and a group such as OH is whole unless a note says otherwise. A layer's band edges are calculated apart, in the same functional on a k-mesh, and lined up by the potential at its inner atoms. They are the bulk material's, and lack a thin layer's confinement, though a monolayer's are those of the lone sheet. A crystal's have r²SCAN's shift from spin–orbit coupling, which nothing else has, and a glass's lie in the tails of its bands. Against 10 measured activation energies of H₂'s reaction with dangling bonds and of the H's loss, with zero-point terms, HSE06 was 0.35 eV off on average (16% of their size). That missed our marks, but beat predicting no change between like cases. The others' mean misses were: HISS 0.36 eV (17%), r²SCAN 0.39 eV (18%). At the Si and Ge of a channel, its barriers counted from H₂ in the gas were on average 0.33 eV too low (21%), and its energies to free an H atom 0.48 eV too high (18%). Some of the measured barriers count from H₂ dissolved in the oxide, which could move that first error by 0.1 eV (6%) either way. Those are all in Si, SiGe, SiC or SiO₂, and no other material's, passivant's or step's energy was checked. r²SCAN's anharmonic X–H stretches were on average 2.6% from 12 measured ones, some of them on free surfaces. That failed our check, as it did no better between like cases than predicting no change. Against 10 measured levels of dangling bonds at Si and SiC under SiO₂, HSE06 was 0.58 eV off on average (28% of the gap). That failed our check, as it did no better between like cases than predicting no change. On Si its +1/0 levels were on average 0.31 eV too low (28%), and its 0/−1 levels 0.13 eV too high (12%). On SiC those of a C adatom over a second-layer C, which may not be the measured centre, were 2.01 eV too high (62%). Against 46 measured levels of main-group defects in bulk crystals, placed in the middle of such stacks' channels, HSE06 gave a value for 43, and was 0.13 eV off on average (7% of the gap). That missed our marks, but beat predicting no change between like cases. Against 24 measured levels of transition metals placed likewise, HSE06 was 0.18 eV off on average (13% of the gap). That passed our check. Against 9 measured levels in insulators, which are less surely assigned, HSE06 gave a value for 7, and was 0.54 eV off on average (8% of the insulator's calculated gap), mostly too low. That missed our marks, but beat predicting no change between like cases. Against 36 measured valence offsets at insulators, HSE06 was 0.73 eV off on average (36% of their size), mostly too low. That missed our marks, but beat predicting no change between like cases. HSE06's isotropic hyperfine couplings were a median of 22% from 9 measured ones. That missed our marks, but beat predicting no change between like cases."], "members": [{"member": "2 H", "note": "In HSE06 these two charges are never the lowest together. In HSE06's charge +4 the passivant has left the vacancy's neighbours, and bonds only to O177 and O91. That charge's energies and levels are those of the open vacancy with the passivant beside it. In HSE06's charge +3 the passivant has left the vacancy's neighbours, and bonds only to O91. The vacancy has itself moved or spread, so that charge's energies and levels include a rearrangement. With the passivant: In HSE06's charge +3 every held start rebonded, so that the defect left the site at which it was made, or spread into the glass. A level to a charge that stayed includes that rearrangement, which needn't be undone when the carrier returns. With the passivant: In r²SCAN charge +4 lies 0.43 eV lower, by its relaxation alone, once the defect has moved to a site nearby, which isn't counted here. With the passivant: In HSE06 the far atoms' potential fits the model of charge +4 poorly, so its correction is less sure.", "HSE06": 3.79, "HISS": 4.3, "TASK": 3.7, "r²SCAN": 2.99}, {"member": "N", "note": "In HSE06 these two charges are never the lowest together. In HSE06's charge +5 the passivant has left the vacancy's neighbours, and bonds only to O207 and O164. That charge's energies and levels are those of the open vacancy with the passivant beside it. In HSE06's charge +3 and +2 the passivated vacancy has moved or spread, by the test that the bare one has. Such a charge's energies and levels include that rearrangement. With the passivant: In HSE06 these atoms have left their sites in the clean stack, by up to 4.2 Å: in charge +5, O207 and O209; in charge +4 and +3, N226, O207 and O209; in charge +2, N226 and O209. The energies and levels of such a charge include that rearrangement. With the passivant: In HSE06's charge +5 and +4 the stack has rebonded well beyond the defect, and an atom over 5 Å away has moved by over 1 Å. Its energy and levels include that rearrangement. With the passivant: In HSE06 the far atoms' potential fits the model of charge +5 poorly, so its correction is less sure.", "HSE06": 0.05, "HISS": 0.39, "TASK": -0.69}], "agreement": {"margin": 0.05, "HISS against HSE06": {"on_each_member's_sign": {"agree": 1, "disagree": 0, "too_close_to_tell": 1}, "on_each_pair's_order": {"agree": 1, "disagree": 0}, "mean_difference": 0.425, "mean_absolute_difference_as_percent_of_the_mean_size": 22.1, "mean_absolute_difference_in_changes_between_members_as_percent_of_their_mean_size": 4.5}, "TASK against HSE06": {"on_each_member's_sign": {"agree": 1, "disagree": 0, "too_close_to_tell": 1}, "on_each_pair's_order": {"agree": 1, "disagree": 0}, "mean_difference": -0.415, "mean_absolute_difference_as_percent_of_the_mean_size": 21.6, "mean_absolute_difference_in_changes_between_members_as_percent_of_their_mean_size": 17.4}}}, {"quantity": "the level +3/+2 with the passivant, in eV over the valence edge of amorphous ZrO₂", "methods_and_checks": ["Plane-wave PAW DFT, with waves that fade out about a cutoff of 510 eV and end at 561, the one k-point (¼, ¼, ¼) and 0.01 eV of Gaussian smearing. The meta-GGA r²SCAN and the screened hybrid HSE06 each relaxed all the atoms, at a fixed lattice. The learned potential PET-MAD proposed the forms. Each defect is in its lowest held charge, and a group such as OH is whole unless a note says otherwise. A layer's band edges are calculated apart, in the same functional on a k-mesh, and lined up by the potential at its inner atoms. They are the bulk material's, and lack a thin layer's confinement, though a monolayer's are those of the lone sheet. A crystal's have r²SCAN's shift from spin–orbit coupling, which nothing else has, and a glass's lie in the tails of its bands. Against 10 measured activation energies of H₂'s reaction with dangling bonds and of the H's loss, with zero-point terms, HSE06 was 0.35 eV off on average (16% of their size). That missed our marks, but beat predicting no change between like cases. The others' mean misses were: HISS 0.36 eV (17%), r²SCAN 0.39 eV (18%). At the Si and Ge of a channel, its barriers counted from H₂ in the gas were on average 0.33 eV too low (21%), and its energies to free an H atom 0.48 eV too high (18%). Some of the measured barriers count from H₂ dissolved in the oxide, which could move that first error by 0.1 eV (6%) either way. Those are all in Si, SiGe, SiC or SiO₂, and no other material's, passivant's or step's energy was checked. r²SCAN's anharmonic X–H stretches were on average 2.6% from 12 measured ones, some of them on free surfaces. That failed our check, as it did no better between like cases than predicting no change. Against 10 measured levels of dangling bonds at Si and SiC under SiO₂, HSE06 was 0.58 eV off on average (28% of the gap). That failed our check, as it did no better between like cases than predicting no change. On Si its +1/0 levels were on average 0.31 eV too low (28%), and its 0/−1 levels 0.13 eV too high (12%). On SiC those of a C adatom over a second-layer C, which may not be the measured centre, were 2.01 eV too high (62%). Against 46 measured levels of main-group defects in bulk crystals, placed in the middle of such stacks' channels, HSE06 gave a value for 43, and was 0.13 eV off on average (7% of the gap). That missed our marks, but beat predicting no change between like cases. Against 24 measured levels of transition metals placed likewise, HSE06 was 0.18 eV off on average (13% of the gap). That passed our check. Against 9 measured levels in insulators, which are less surely assigned, HSE06 gave a value for 7, and was 0.54 eV off on average (8% of the insulator's calculated gap), mostly too low. That missed our marks, but beat predicting no change between like cases. Against 36 measured valence offsets at insulators, HSE06 was 0.73 eV off on average (36% of their size), mostly too low. That missed our marks, but beat predicting no change between like cases. HSE06's isotropic hyperfine couplings were a median of 22% from 9 measured ones. That missed our marks, but beat predicting no change between like cases."], "members": [{"member": "2 H", "note": "In HSE06 these two charges are never the lowest together. In HSE06's charge +4 the passivant has left the vacancy's neighbours, and bonds only to O177 and O91. That charge's energies and levels are those of the open vacancy with the passivant beside it. In HSE06's charge +3 the passivant has left the vacancy's neighbours, and bonds only to O91. The vacancy has itself moved or spread, so that charge's energies and levels include a rearrangement. With the passivant: In HSE06's charge +3 every held start rebonded, so that the defect left the site at which it was made, or spread into the glass. A level to a charge that stayed includes that rearrangement, which needn't be undone when the carrier returns. With the passivant: In r²SCAN charge +4 lies 0.43 eV lower, by its relaxation alone, once the defect has moved to a site nearby, which isn't counted here. With the passivant: In HSE06 the far atoms' potential fits the model of charge +4 poorly, so its correction is less sure.", "HSE06": 1.6, "HISS": 2.02, "TASK": 1.05, "r²SCAN": 0.97}, {"member": "H", "note": "In HSE06 these two charges are never the lowest together. In HSE06's charge +3 the passivant has left the vacancy's neighbours, and bonds only to O100. The vacancy has itself moved or spread, so that charge's energies and levels include a rearrangement. In HSE06's charge +2 the passivant has left the vacancy's neighbours, and bonds only to O100. The vacancy has itself moved or spread, so that charge's energies and levels include a rearrangement. With the passivant: In HSE06 these atoms have left their sites in the clean stack, by up to 2.5 Å: in charge +3 and +2, O91 and Si131; in charge −1, H226. The energies and levels of such a charge include that rearrangement. With the passivant: In charge 0 the atoms ended in different forms in HSE06 and r²SCAN, so part of their difference is one of structure.", "HSE06": 4.57, "HISS": 5.22, "TASK": 4.16, "r²SCAN": 3.78}, {"member": "N", "note": "In HSE06 these two charges are never the lowest together. In HSE06's charge +5 the passivant has left the vacancy's neighbours, and bonds only to O207 and O164. That charge's energies and levels are those of the open vacancy with the passivant beside it. In HSE06's charge +3 and +2 the passivated vacancy has moved or spread, by the test that the bare one has. Such a charge's energies and levels include that rearrangement. With the passivant: In HSE06 these atoms have left their sites in the clean stack, by up to 4.2 Å: in charge +5, O207 and O209; in charge +4 and +3, N226, O207 and O209; in charge +2, N226 and O209. The energies and levels of such a charge include that rearrangement. With the passivant: In HSE06's charge +5 and +4 the stack has rebonded well beyond the defect, and an atom over 5 Å away has moved by over 1 Å. Its energy and levels include that rearrangement. With the passivant: In HSE06 the far atoms' potential fits the model of charge +5 poorly, so its correction is less sure.", "HSE06": 1.68, "HISS": 1.98, "TASK": 1.06}], "agreement": {"margin": 0.05, "HISS against HSE06": {"on_each_member's_sign": {"agree": 3, "disagree": 0}, "on_each_pair's_order": {"agree": 2, "disagree": 0, "too_close_to_tell": 1}, "mean_difference": 0.457, "mean_absolute_difference_as_percent_of_the_mean_size": 17.5, "mean_absolute_difference_in_changes_between_members_as_percent_of_their_mean_size": 11.8}, "TASK against HSE06": {"on_each_member's_sign": {"agree": 3, "disagree": 0}, "on_each_pair's_order": {"agree": 2, "disagree": 0, "too_close_to_tell": 1}, "mean_difference": -0.527, "mean_absolute_difference_as_percent_of_the_mean_size": 20.1, "mean_absolute_difference_in_changes_between_members_as_percent_of_their_mean_size": 7.1}, "r²SCAN against HSE06": {"on_each_member's_sign": {"agree": 2, "disagree": 0}, "on_each_pair's_order": {"agree": 1, "disagree": 0}, "mean_difference": -0.71, "mean_absolute_difference_as_percent_of_the_mean_size": 23.0, "mean_absolute_difference_in_changes_between_members_as_percent_of_their_mean_size": 5.4}}}, {"quantity": "the level +2/+1 with the passivant, in eV over the valence edge of amorphous ZrO₂", "methods_and_checks": ["Plane-wave PAW DFT, with waves that fade out about a cutoff of 510 eV and end at 561, the one k-point (¼, ¼, ¼) and 0.01 eV of Gaussian smearing. The meta-GGA r²SCAN and the screened hybrid HSE06 each relaxed all the atoms, at a fixed lattice. The learned potential PET-MAD proposed the forms. Each defect is in its lowest held charge, and a group such as OH is whole unless a note says otherwise. A layer's band edges are calculated apart, in the same functional on a k-mesh, and lined up by the potential at its inner atoms. They are the bulk material's, and lack a thin layer's confinement, though a monolayer's are those of the lone sheet. A crystal's have r²SCAN's shift from spin–orbit coupling, which nothing else has, and a glass's lie in the tails of its bands. Against 10 measured activation energies of H₂'s reaction with dangling bonds and of the H's loss, with zero-point terms, HSE06 was 0.35 eV off on average (16% of their size). That missed our marks, but beat predicting no change between like cases. The others' mean misses were: HISS 0.36 eV (17%), r²SCAN 0.39 eV (18%). At the Si and Ge of a channel, its barriers counted from H₂ in the gas were on average 0.33 eV too low (21%), and its energies to free an H atom 0.48 eV too high (18%). Some of the measured barriers count from H₂ dissolved in the oxide, which could move that first error by 0.1 eV (6%) either way. Those are all in Si, SiGe, SiC or SiO₂, and no other material's, passivant's or step's energy was checked. r²SCAN's anharmonic X–H stretches were on average 2.6% from 12 measured ones, some of them on free surfaces. That failed our check, as it did no better between like cases than predicting no change. Against 10 measured levels of dangling bonds at Si and SiC under SiO₂, HSE06 was 0.58 eV off on average (28% of the gap). That failed our check, as it did no better between like cases than predicting no change. On Si its +1/0 levels were on average 0.31 eV too low (28%), and its 0/−1 levels 0.13 eV too high (12%). On SiC those of a C adatom over a second-layer C, which may not be the measured centre, were 2.01 eV too high (62%). Against 46 measured levels of main-group defects in bulk crystals, placed in the middle of such stacks' channels, HSE06 gave a value for 43, and was 0.13 eV off on average (7% of the gap). That missed our marks, but beat predicting no change between like cases. Against 24 measured levels of transition metals placed likewise, HSE06 was 0.18 eV off on average (13% of the gap). That passed our check. Against 9 measured levels in insulators, which are less surely assigned, HSE06 gave a value for 7, and was 0.54 eV off on average (8% of the insulator's calculated gap), mostly too low. That missed our marks, but beat predicting no change between like cases. Against 36 measured valence offsets at insulators, HSE06 was 0.73 eV off on average (36% of their size), mostly too low. That missed our marks, but beat predicting no change between like cases. HSE06's isotropic hyperfine couplings were a median of 22% from 9 measured ones. That missed our marks, but beat predicting no change between like cases."], "members": [{"member": "2 H", "note": "In HSE06 these two charges are never the lowest together. In HSE06's charge +4 the passivant has left the vacancy's neighbours, and bonds only to O177 and O91. That charge's energies and levels are those of the open vacancy with the passivant beside it. In HSE06's charge +3 the passivant has left the vacancy's neighbours, and bonds only to O91. The vacancy has itself moved or spread, so that charge's energies and levels include a rearrangement. With the passivant: In HSE06's charge +3 every held start rebonded, so that the defect left the site at which it was made, or spread into the glass. A level to a charge that stayed includes that rearrangement, which needn't be undone when the carrier returns. With the passivant: In r²SCAN charge +4 lies 0.43 eV lower, by its relaxation alone, once the defect has moved to a site nearby, which isn't counted here. With the passivant: In HSE06 the far atoms' potential fits the model of charge +4 poorly, so its correction is less sure.", "HSE06": 4.38, "HISS": 5.12, "TASK": 3.79, "r²SCAN": 3.6}, {"member": "H", "note": "In HSE06 these two charges are never the lowest together. In HSE06's charge +3 the passivant has left the vacancy's neighbours, and bonds only to O100. The vacancy has itself moved or spread, so that charge's energies and levels include a rearrangement. In HSE06's charge +2 the passivant has left the vacancy's neighbours, and bonds only to O100. The vacancy has itself moved or spread, so that charge's energies and levels include a rearrangement. With the passivant: In HSE06 these atoms have left their sites in the clean stack, by up to 2.5 Å: in charge +3 and +2, O91 and Si131; in charge −1, H226. The energies and levels of such a charge include that rearrangement. With the passivant: In charge 0 the atoms ended in different forms in HSE06 and r²SCAN, so part of their difference is one of structure.", "HSE06": 0.86, "HISS": 1.27, "TASK": -0.32, "r²SCAN": 0.1}, {"member": "N", "note": "In HSE06 these two charges are never the lowest together. In HSE06's charge +5 the passivant has left the vacancy's neighbours, and bonds only to O207 and O164. That charge's energies and levels are those of the open vacancy with the passivant beside it. In HSE06's charge +3 and +2 the passivated vacancy has moved or spread, by the test that the bare one has. Such a charge's energies and levels include that rearrangement. With the passivant: In HSE06 these atoms have left their sites in the clean stack, by up to 4.2 Å: in charge +5, O207 and O209; in charge +4 and +3, N226, O207 and O209; in charge +2, N226 and O209. The energies and levels of such a charge include that rearrangement. With the passivant: In HSE06's charge +5 and +4 the stack has rebonded well beyond the defect, and an atom over 5 Å away has moved by over 1 Å. Its energy and levels include that rearrangement. With the passivant: In HSE06 the far atoms' potential fits the model of charge +5 poorly, so its correction is less sure.", "HSE06": 1.23, "HISS": 1.71, "TASK": 0.5, "r²SCAN": 0.47}], "agreement": {"margin": 0.05, "HISS against HSE06": {"on_each_member's_sign": {"agree": 3, "disagree": 0}, "on_each_pair's_order": {"agree": 3, "disagree": 0}, "mean_difference": 0.543, "mean_absolute_difference_as_percent_of_the_mean_size": 25.2, "mean_absolute_difference_in_changes_between_members_as_percent_of_their_mean_size": 9.4}, "TASK against HSE06": {"on_each_member's_sign": {"agree": 2, "disagree": 1}, "on_each_pair's_order": {"agree": 3, "disagree": 0}, "mean_difference": -0.833, "mean_absolute_difference_as_percent_of_the_mean_size": 38.6, "mean_absolute_difference_in_changes_between_members_as_percent_of_their_mean_size": 16.8}, "r²SCAN against HSE06": {"on_each_member's_sign": {"agree": 3, "disagree": 0}, "on_each_pair's_order": {"agree": 3, "disagree": 0}, "mean_difference": -0.767, "mean_absolute_difference_as_percent_of_the_mean_size": 35.5, "mean_absolute_difference_in_changes_between_members_as_percent_of_their_mean_size": 0.6}}}, {"quantity": "the level +1/0 with the passivant, in eV over the valence edge of amorphous ZrO₂", "methods_and_checks": ["Plane-wave PAW DFT, with waves that fade out about a cutoff of 510 eV and end at 561, the one k-point (¼, ¼, ¼) and 0.01 eV of Gaussian smearing. The meta-GGA r²SCAN and the screened hybrid HSE06 each relaxed all the atoms, at a fixed lattice. The learned potential PET-MAD proposed the forms. Each defect is in its lowest held charge, and a group such as OH is whole unless a note says otherwise. A layer's band edges are calculated apart, in the same functional on a k-mesh, and lined up by the potential at its inner atoms. They are the bulk material's, and lack a thin layer's confinement, though a monolayer's are those of the lone sheet. A crystal's have r²SCAN's shift from spin–orbit coupling, which nothing else has, and a glass's lie in the tails of its bands. Against 10 measured activation energies of H₂'s reaction with dangling bonds and of the H's loss, with zero-point terms, HSE06 was 0.35 eV off on average (16% of their size). That missed our marks, but beat predicting no change between like cases. The others' mean misses were: HISS 0.36 eV (17%), r²SCAN 0.39 eV (18%). At the Si and Ge of a channel, its barriers counted from H₂ in the gas were on average 0.33 eV too low (21%), and its energies to free an H atom 0.48 eV too high (18%). Some of the measured barriers count from H₂ dissolved in the oxide, which could move that first error by 0.1 eV (6%) either way. Those are all in Si, SiGe, SiC or SiO₂, and no other material's, passivant's or step's energy was checked. r²SCAN's anharmonic X–H stretches were on average 2.6% from 12 measured ones, some of them on free surfaces. That failed our check, as it did no better between like cases than predicting no change. Against 10 measured levels of dangling bonds at Si and SiC under SiO₂, HSE06 was 0.58 eV off on average (28% of the gap). That failed our check, as it did no better between like cases than predicting no change. On Si its +1/0 levels were on average 0.31 eV too low (28%), and its 0/−1 levels 0.13 eV too high (12%). On SiC those of a C adatom over a second-layer C, which may not be the measured centre, were 2.01 eV too high (62%). Against 46 measured levels of main-group defects in bulk crystals, placed in the middle of such stacks' channels, HSE06 gave a value for 43, and was 0.13 eV off on average (7% of the gap). That missed our marks, but beat predicting no change between like cases. Against 24 measured levels of transition metals placed likewise, HSE06 was 0.18 eV off on average (13% of the gap). That passed our check. Against 9 measured levels in insulators, which are less surely assigned, HSE06 gave a value for 7, and was 0.54 eV off on average (8% of the insulator's calculated gap), mostly too low. That missed our marks, but beat predicting no change between like cases. Against 36 measured valence offsets at insulators, HSE06 was 0.73 eV off on average (36% of their size), mostly too low. That missed our marks, but beat predicting no change between like cases. HSE06's isotropic hyperfine couplings were a median of 22% from 9 measured ones. That missed our marks, but beat predicting no change between like cases."], "members": [{"member": "2 H", "note": "In HSE06 these two charges are never the lowest together. In HSE06's charge +4 the passivant has left the vacancy's neighbours, and bonds only to O177 and O91. That charge's energies and levels are those of the open vacancy with the passivant beside it. In HSE06's charge +3 the passivant has left the vacancy's neighbours, and bonds only to O91. The vacancy has itself moved or spread, so that charge's energies and levels include a rearrangement. With the passivant: In HSE06's charge +3 every held start rebonded, so that the defect left the site at which it was made, or spread into the glass. A level to a charge that stayed includes that rearrangement, which needn't be undone when the carrier returns. With the passivant: In r²SCAN charge +4 lies 0.43 eV lower, by its relaxation alone, once the defect has moved to a site nearby, which isn't counted here. With the passivant: In HSE06 the far atoms' potential fits the model of charge +4 poorly, so its correction is less sure.", "HSE06": 1.92, "HISS": 2.22, "TASK": 1.46, "r²SCAN": 1.09}, {"member": "F", "HSE06": 4.63, "HISS": 5.23, "TASK": 4.41, "r²SCAN": 3.88}, {"member": "H", "note": "In HSE06 these two charges are never the lowest together. In HSE06's charge +3 the passivant has left the vacancy's neighbours, and bonds only to O100. The vacancy has itself moved or spread, so that charge's energies and levels include a rearrangement. In HSE06's charge +2 the passivant has left the vacancy's neighbours, and bonds only to O100. The vacancy has itself moved or spread, so that charge's energies and levels include a rearrangement. With the passivant: In HSE06 these atoms have left their sites in the clean stack, by up to 2.5 Å: in charge +3 and +2, O91 and Si131; in charge −1, H226. The energies and levels of such a charge include that rearrangement. With the passivant: In charge 0 the atoms ended in different forms in HSE06 and r²SCAN, so part of their difference is one of structure.", "HSE06": 4.57, "HISS": 5.15, "TASK": 4.35, "r²SCAN": 3.75}, {"member": "N", "note": "In HSE06 these two charges are never the lowest together. In HSE06's charge +5 the passivant has left the vacancy's neighbours, and bonds only to O207 and O164. That charge's energies and levels are those of the open vacancy with the passivant beside it. In HSE06's charge +3 and +2 the passivated vacancy has moved or spread, by the test that the bare one has. Such a charge's energies and levels include that rearrangement. With the passivant: In HSE06 these atoms have left their sites in the clean stack, by up to 4.2 Å: in charge +5, O207 and O209; in charge +4 and +3, N226, O207 and O209; in charge +2, N226 and O209. The energies and levels of such a charge include that rearrangement. With the passivant: In HSE06's charge +5 and +4 the stack has rebonded well beyond the defect, and an atom over 5 Å away has moved by over 1 Å. Its energy and levels include that rearrangement. With the passivant: In HSE06 the far atoms' potential fits the model of charge +5 poorly, so its correction is less sure.", "HSE06": 1.84, "HISS": 2.2, "TASK": 1.03, "r²SCAN": 0.86}], "agreement": {"margin": 0.05, "HISS against HSE06": {"on_each_member's_sign": {"agree": 4, "disagree": 0}, "on_each_pair's_order": {"agree": 5, "disagree": 0, "too_close_to_tell": 1}, "mean_difference": 0.46, "mean_absolute_difference_as_percent_of_the_mean_size": 14.2, "mean_absolute_difference_in_changes_between_members_as_percent_of_their_mean_size": 10.2}, "TASK against HSE06": {"on_each_member's_sign": {"agree": 4, "disagree": 0}, "on_each_pair's_order": {"agree": 6, "disagree": 0}, "mean_difference": -0.428, "mean_absolute_difference_as_percent_of_the_mean_size": 13.2, "mean_absolute_difference_in_changes_between_members_as_percent_of_their_mean_size": 18.2}, "r²SCAN against HSE06": {"on_each_member's_sign": {"agree": 4, "disagree": 0}, "on_each_pair's_order": {"agree": 6, "disagree": 0}, "mean_difference": -0.845, "mean_absolute_difference_as_percent_of_the_mean_size": 26.1, "mean_absolute_difference_in_changes_between_members_as_percent_of_their_mean_size": 6.4}}}, {"quantity": "the level 0/−1 with the passivant, in eV over the valence edge of amorphous ZrO₂", "methods_and_checks": ["Plane-wave PAW DFT, with waves that fade out about a cutoff of 510 eV and end at 561, the one k-point (¼, ¼, ¼) and 0.01 eV of Gaussian smearing. The meta-GGA r²SCAN and the screened hybrid HSE06 each relaxed all the atoms, at a fixed lattice. The learned potential PET-MAD proposed the forms. Each defect is in its lowest held charge, and a group such as OH is whole unless a note says otherwise. A layer's band edges are calculated apart, in the same functional on a k-mesh, and lined up by the potential at its inner atoms. They are the bulk material's, and lack a thin layer's confinement, though a monolayer's are those of the lone sheet. A crystal's have r²SCAN's shift from spin–orbit coupling, which nothing else has, and a glass's lie in the tails of its bands. Against 10 measured activation energies of H₂'s reaction with dangling bonds and of the H's loss, with zero-point terms, HSE06 was 0.35 eV off on average (16% of their size). That missed our marks, but beat predicting no change between like cases. The others' mean misses were: HISS 0.36 eV (17%), r²SCAN 0.39 eV (18%). At the Si and Ge of a channel, its barriers counted from H₂ in the gas were on average 0.33 eV too low (21%), and its energies to free an H atom 0.48 eV too high (18%). Some of the measured barriers count from H₂ dissolved in the oxide, which could move that first error by 0.1 eV (6%) either way. Those are all in Si, SiGe, SiC or SiO₂, and no other material's, passivant's or step's energy was checked. r²SCAN's anharmonic X–H stretches were on average 2.6% from 12 measured ones, some of them on free surfaces. That failed our check, as it did no better between like cases than predicting no change. Against 10 measured levels of dangling bonds at Si and SiC under SiO₂, HSE06 was 0.58 eV off on average (28% of the gap). That failed our check, as it did no better between like cases than predicting no change. On Si its +1/0 levels were on average 0.31 eV too low (28%), and its 0/−1 levels 0.13 eV too high (12%). On SiC those of a C adatom over a second-layer C, which may not be the measured centre, were 2.01 eV too high (62%). Against 46 measured levels of main-group defects in bulk crystals, placed in the middle of such stacks' channels, HSE06 gave a value for 43, and was 0.13 eV off on average (7% of the gap). That missed our marks, but beat predicting no change between like cases. Against 24 measured levels of transition metals placed likewise, HSE06 was 0.18 eV off on average (13% of the gap). That passed our check. Against 9 measured levels in insulators, which are less surely assigned, HSE06 gave a value for 7, and was 0.54 eV off on average (8% of the insulator's calculated gap), mostly too low. That missed our marks, but beat predicting no change between like cases. Against 36 measured valence offsets at insulators, HSE06 was 0.73 eV off on average (36% of their size), mostly too low. That missed our marks, but beat predicting no change between like cases. HSE06's isotropic hyperfine couplings were a median of 22% from 9 measured ones. That missed our marks, but beat predicting no change between like cases."], "members": [{"member": "2 H", "note": "In HSE06 these two charges are never the lowest together. In HSE06's charge +4 the passivant has left the vacancy's neighbours, and bonds only to O177 and O91. That charge's energies and levels are those of the open vacancy with the passivant beside it. In HSE06's charge +3 the passivant has left the vacancy's neighbours, and bonds only to O91. The vacancy has itself moved or spread, so that charge's energies and levels include a rearrangement. With the passivant: In HSE06's charge +3 every held start rebonded, so that the defect left the site at which it was made, or spread into the glass. A level to a charge that stayed includes that rearrangement, which needn't be undone when the carrier returns. With the passivant: In r²SCAN charge +4 lies 0.43 eV lower, by its relaxation alone, once the defect has moved to a site nearby, which isn't counted here. With the passivant: In HSE06 the far atoms' potential fits the model of charge +4 poorly, so its correction is less sure.", "HSE06": 4.59, "HISS": 5.27, "TASK": 4.19, "r²SCAN": 3.82}, {"member": "F", "HSE06": 4.79, "HISS": 5.62, "TASK": 4.41}, {"member": "H", "note": "In HSE06 these two charges are never the lowest together. In HSE06's charge +3 the passivant has left the vacancy's neighbours, and bonds only to O100. The vacancy has itself moved or spread, so that charge's energies and levels include a rearrangement. In HSE06's charge +2 the passivant has left the vacancy's neighbours, and bonds only to O100. The vacancy has itself moved or spread, so that charge's energies and levels include a rearrangement. With the passivant: In HSE06 these atoms have left their sites in the clean stack, by up to 2.5 Å: in charge +3 and +2, O91 and Si131; in charge −1, H226. The energies and levels of such a charge include that rearrangement. With the passivant: In charge 0 the atoms ended in different forms in HSE06 and r²SCAN, so part of their difference is one of structure.", "HSE06": 3.43, "HISS": 4.11, "TASK": 2.82, "r²SCAN": 2.74}, {"member": "N", "note": "In HSE06 these two charges are never the lowest together. In HSE06's charge +5 the passivant has left the vacancy's neighbours, and bonds only to O207 and O164. That charge's energies and levels are those of the open vacancy with the passivant beside it. In HSE06's charge +3 and +2 the passivated vacancy has moved or spread, by the test that the bare one has. Such a charge's energies and levels include that rearrangement. With the passivant: In HSE06 these atoms have left their sites in the clean stack, by up to 4.2 Å: in charge +5, O207 and O209; in charge +4 and +3, N226, O207 and O209; in charge +2, N226 and O209. The energies and levels of such a charge include that rearrangement. With the passivant: In HSE06's charge +5 and +4 the stack has rebonded well beyond the defect, and an atom over 5 Å away has moved by over 1 Å. Its energy and levels include that rearrangement. With the passivant: In HSE06 the far atoms' potential fits the model of charge +5 poorly, so its correction is less sure.", "HSE06": 1.69, "HISS": 2.35, "TASK": 1.02, "r²SCAN": 0.98}], "agreement": {"margin": 0.05, "HISS against HSE06": {"on_each_member's_sign": {"agree": 4, "disagree": 0}, "on_each_pair's_order": {"agree": 6, "disagree": 0}, "mean_difference": 0.713, "mean_absolute_difference_as_percent_of_the_mean_size": 19.7, "mean_absolute_difference_in_changes_between_members_as_percent_of_their_mean_size": 4.9}, "TASK against HSE06": {"on_each_member's_sign": {"agree": 4, "disagree": 0}, "on_each_pair's_order": {"agree": 6, "disagree": 0}, "mean_difference": -0.515, "mean_absolute_difference_as_percent_of_the_mean_size": 14.2, "mean_absolute_difference_in_changes_between_members_as_percent_of_their_mean_size": 10.3}, "r²SCAN against HSE06": {"on_each_member's_sign": {"agree": 3, "disagree": 0}, "on_each_pair's_order": {"agree": 3, "disagree": 0}, "mean_difference": -0.723, "mean_absolute_difference_as_percent_of_the_mean_size": 22.3, "mean_absolute_difference_in_changes_between_members_as_percent_of_their_mean_size": 2.8}}}, {"quantity": "the level +3/+1 with the passivant, in eV over the valence edge of amorphous ZrO₂", "methods_and_checks": ["Plane-wave PAW DFT, with waves that fade out about a cutoff of 510 eV and end at 561, the one k-point (¼, ¼, ¼) and 0.01 eV of Gaussian smearing. The meta-GGA r²SCAN and the screened hybrid HSE06 each relaxed all the atoms, at a fixed lattice. The learned potential PET-MAD proposed the forms. Each defect is in its lowest held charge, and a group such as OH is whole unless a note says otherwise. A layer's band edges are calculated apart, in the same functional on a k-mesh, and lined up by the potential at its inner atoms. They are the bulk material's, and lack a thin layer's confinement, though a monolayer's are those of the lone sheet. A crystal's have r²SCAN's shift from spin–orbit coupling, which nothing else has, and a glass's lie in the tails of its bands. Against 10 measured activation energies of H₂'s reaction with dangling bonds and of the H's loss, with zero-point terms, HSE06 was 0.35 eV off on average (16% of their size). That missed our marks, but beat predicting no change between like cases. The others' mean misses were: HISS 0.36 eV (17%), r²SCAN 0.39 eV (18%). At the Si and Ge of a channel, its barriers counted from H₂ in the gas were on average 0.33 eV too low (21%), and its energies to free an H atom 0.48 eV too high (18%). Some of the measured barriers count from H₂ dissolved in the oxide, which could move that first error by 0.1 eV (6%) either way. Those are all in Si, SiGe, SiC or SiO₂, and no other material's, passivant's or step's energy was checked. r²SCAN's anharmonic X–H stretches were on average 2.6% from 12 measured ones, some of them on free surfaces. That failed our check, as it did no better between like cases than predicting no change. Against 10 measured levels of dangling bonds at Si and SiC under SiO₂, HSE06 was 0.58 eV off on average (28% of the gap). That failed our check, as it did no better between like cases than predicting no change. On Si its +1/0 levels were on average 0.31 eV too low (28%), and its 0/−1 levels 0.13 eV too high (12%). On SiC those of a C adatom over a second-layer C, which may not be the measured centre, were 2.01 eV too high (62%). Against 46 measured levels of main-group defects in bulk crystals, placed in the middle of such stacks' channels, HSE06 gave a value for 43, and was 0.13 eV off on average (7% of the gap). That missed our marks, but beat predicting no change between like cases. Against 24 measured levels of transition metals placed likewise, HSE06 was 0.18 eV off on average (13% of the gap). That passed our check. Against 9 measured levels in insulators, which are less surely assigned, HSE06 gave a value for 7, and was 0.54 eV off on average (8% of the insulator's calculated gap), mostly too low. That missed our marks, but beat predicting no change between like cases. Against 36 measured valence offsets at insulators, HSE06 was 0.73 eV off on average (36% of their size), mostly too low. That missed our marks, but beat predicting no change between like cases. HSE06's isotropic hyperfine couplings were a median of 22% from 9 measured ones. That missed our marks, but beat predicting no change between like cases."], "members": [{"member": "H", "note": "In HSE06's charge +3 the passivant has left the vacancy's neighbours, and bonds only to O100. The vacancy has itself moved or spread, so that charge's energies and levels include a rearrangement. In HSE06's charge +2 the passivant has left the vacancy's neighbours, and bonds only to O100. The vacancy has itself moved or spread, so that charge's energies and levels include a rearrangement. With the passivant: In HSE06 these atoms have left their sites in the clean stack, by up to 2.5 Å: in charge +3 and +2, O91 and Si131; in charge −1, H226. The energies and levels of such a charge include that rearrangement. With the passivant: In charge 0 the atoms ended in different forms in HSE06 and r²SCAN, so part of their difference is one of structure.", "HSE06": 2.71, "HISS": 3.25, "TASK": 1.92, "r²SCAN": 1.94}, {"member": "N", "note": "In HSE06's charge +5 the passivant has left the vacancy's neighbours, and bonds only to O207 and O164. That charge's energies and levels are those of the open vacancy with the passivant beside it. In HSE06's charge +3 and +2 the passivated vacancy has moved or spread, by the test that the bare one has. Such a charge's energies and levels include that rearrangement. With the passivant: In HSE06 these atoms have left their sites in the clean stack, by up to 4.2 Å: in charge +5, O207 and O209; in charge +4 and +3, N226, O207 and O209; in charge +2, N226 and O209. The energies and levels of such a charge include that rearrangement. With the passivant: In HSE06's charge +5 and +4 the stack has rebonded well beyond the defect, and an atom over 5 Å away has moved by over 1 Å. Its energy and levels include that rearrangement. With the passivant: In HSE06 the far atoms' potential fits the model of charge +5 poorly, so its correction is less sure.", "HSE06": 1.45, "HISS": 1.85, "TASK": 0.78}], "agreement": {"margin": 0.05, "HISS against HSE06": {"on_each_member's_sign": {"agree": 2, "disagree": 0}, "on_each_pair's_order": {"agree": 1, "disagree": 0}, "mean_difference": 0.47, "mean_absolute_difference_as_percent_of_the_mean_size": 22.6, "mean_absolute_difference_in_changes_between_members_as_percent_of_their_mean_size": 11.1}, "TASK against HSE06": {"on_each_member's_sign": {"agree": 2, "disagree": 0}, "on_each_pair's_order": {"agree": 1, "disagree": 0}, "mean_difference": -0.73, "mean_absolute_difference_as_percent_of_the_mean_size": 35.1, "mean_absolute_difference_in_changes_between_members_as_percent_of_their_mean_size": 9.5}}}, {"quantity": "the level +1/−1 with the passivant, in eV over the valence edge of amorphous ZrO₂", "methods_and_checks": ["Plane-wave PAW DFT, with waves that fade out about a cutoff of 510 eV and end at 561, the one k-point (¼, ¼, ¼) and 0.01 eV of Gaussian smearing. The meta-GGA r²SCAN and the screened hybrid HSE06 each relaxed all the atoms, at a fixed lattice. The learned potential PET-MAD proposed the forms. Each defect is in its lowest held charge, and a group such as OH is whole unless a note says otherwise. A layer's band edges are calculated apart, in the same functional on a k-mesh, and lined up by the potential at its inner atoms. They are the bulk material's, and lack a thin layer's confinement, though a monolayer's are those of the lone sheet. A crystal's have r²SCAN's shift from spin–orbit coupling, which nothing else has, and a glass's lie in the tails of its bands. Against 10 measured activation energies of H₂'s reaction with dangling bonds and of the H's loss, with zero-point terms, HSE06 was 0.35 eV off on average (16% of their size). That missed our marks, but beat predicting no change between like cases. The others' mean misses were: HISS 0.36 eV (17%), r²SCAN 0.39 eV (18%). At the Si and Ge of a channel, its barriers counted from H₂ in the gas were on average 0.33 eV too low (21%), and its energies to free an H atom 0.48 eV too high (18%). Some of the measured barriers count from H₂ dissolved in the oxide, which could move that first error by 0.1 eV (6%) either way. Those are all in Si, SiGe, SiC or SiO₂, and no other material's, passivant's or step's energy was checked. r²SCAN's anharmonic X–H stretches were on average 2.6% from 12 measured ones, some of them on free surfaces. That failed our check, as it did no better between like cases than predicting no change. Against 10 measured levels of dangling bonds at Si and SiC under SiO₂, HSE06 was 0.58 eV off on average (28% of the gap). That failed our check, as it did no better between like cases than predicting no change. On Si its +1/0 levels were on average 0.31 eV too low (28%), and its 0/−1 levels 0.13 eV too high (12%). On SiC those of a C adatom over a second-layer C, which may not be the measured centre, were 2.01 eV too high (62%). Against 46 measured levels of main-group defects in bulk crystals, placed in the middle of such stacks' channels, HSE06 gave a value for 43, and was 0.13 eV off on average (7% of the gap). That missed our marks, but beat predicting no change between like cases. Against 24 measured levels of transition metals placed likewise, HSE06 was 0.18 eV off on average (13% of the gap). That passed our check. Against 9 measured levels in insulators, which are less surely assigned, HSE06 gave a value for 7, and was 0.54 eV off on average (8% of the insulator's calculated gap), mostly too low. That missed our marks, but beat predicting no change between like cases. Against 36 measured valence offsets at insulators, HSE06 was 0.73 eV off on average (36% of their size), mostly too low. That missed our marks, but beat predicting no change between like cases. HSE06's isotropic hyperfine couplings were a median of 22% from 9 measured ones. That missed our marks, but beat predicting no change between like cases."], "members": [{"member": "H", "note": "In HSE06's charge +3 the passivant has left the vacancy's neighbours, and bonds only to O100. The vacancy has itself moved or spread, so that charge's energies and levels include a rearrangement. In HSE06's charge +2 the passivant has left the vacancy's neighbours, and bonds only to O100. The vacancy has itself moved or spread, so that charge's energies and levels include a rearrangement. With the passivant: In HSE06 these atoms have left their sites in the clean stack, by up to 2.5 Å: in charge +3 and +2, O91 and Si131; in charge −1, H226. The energies and levels of such a charge include that rearrangement. With the passivant: In charge 0 the atoms ended in different forms in HSE06 and r²SCAN, so part of their difference is one of structure.", "HSE06": 4.0, "HISS": 4.63, "TASK": 3.58, "r²SCAN": 3.25}, {"member": "N", "note": "In HSE06's charge +5 the passivant has left the vacancy's neighbours, and bonds only to O207 and O164. That charge's energies and levels are those of the open vacancy with the passivant beside it. In HSE06's charge +3 and +2 the passivated vacancy has moved or spread, by the test that the bare one has. Such a charge's energies and levels include that rearrangement. With the passivant: In HSE06 these atoms have left their sites in the clean stack, by up to 4.2 Å: in charge +5, O207 and O209; in charge +4 and +3, N226, O207 and O209; in charge +2, N226 and O209. The energies and levels of such a charge include that rearrangement. With the passivant: In HSE06's charge +5 and +4 the stack has rebonded well beyond the defect, and an atom over 5 Å away has moved by over 1 Å. Its energy and levels include that rearrangement. With the passivant: In HSE06 the far atoms' potential fits the model of charge +5 poorly, so its correction is less sure.", "HSE06": 1.77, "HISS": 2.27, "TASK": 1.02, "r²SCAN": 0.92}], "agreement": {"margin": 0.05, "HISS against HSE06": {"on_each_member's_sign": {"agree": 2, "disagree": 0}, "on_each_pair's_order": {"agree": 1, "disagree": 0}, "mean_difference": 0.565, "mean_absolute_difference_as_percent_of_the_mean_size": 19.6, "mean_absolute_difference_in_changes_between_members_as_percent_of_their_mean_size": 5.8}, "TASK against HSE06": {"on_each_member's_sign": {"agree": 2, "disagree": 0}, "on_each_pair's_order": {"agree": 1, "disagree": 0}, "mean_difference": -0.585, "mean_absolute_difference_as_percent_of_the_mean_size": 20.3, "mean_absolute_difference_in_changes_between_members_as_percent_of_their_mean_size": 14.8}, "r²SCAN against HSE06": {"on_each_member's_sign": {"agree": 2, "disagree": 0}, "on_each_pair's_order": {"agree": 1, "disagree": 0}, "mean_difference": -0.8, "mean_absolute_difference_as_percent_of_the_mean_size": 27.7, "mean_absolute_difference_in_changes_between_members_as_percent_of_their_mean_size": 4.5}}}]}